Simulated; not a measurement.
{"formula": "Sr5As2OS", "space_group": "P4/mmm", "property": "spin–orbit splittings at the band edges", "method": {"name": "r²SCAN with spin–orbit coupling", "program": "dft", "known_error": "In our tests on 11 semiconductors with no atom heavier than tellurium, r²SCAN's split-off energies were typically 5% under the measured ones (in Carrier and Wei, arXiv:cond-mat/0403409), while its gaps are usually too narrow, and its spin splittings have had only one test against measurement (Sakano et al., arXiv:1205.3005)."}, "notes": ["The bands, and so the gap, were made self-consistent with spin–orbit coupling, with no atom moved.", "The crystal has an inversion, which with time reversal keeps every level twofold, so no band's spins are split.", "The remaining notes are on the crystal's structure and ground state.", "The gap in r²SCAN+rVV10 is typically 20 to 30% too narrow, by our tests."], "caution": "Some of these results are doubtful; see the notes after them.", "values": {"r²SCAN_gap_without_the_coupling_eV": 1.48, "r²SCAN_gap_with_the_coupling_eV": 1.4, "valence_top_at": "Γ", "conduction_bottom_at": "Γ", "valence_spin_splitting_meV": 0, "valence_spin_splitting_coefficient_α_eV_Å": 0, "conduction_spin_splitting_meV": 0, "conduction_spin_splitting_coefficient_α_eV_Å": 0}, "structure": {"cell": {"a": 4.734, "c": 11.2}, "sites": [["Sr", "1a", 0, 0, 0], ["Sr", "2e", 0, 0.5, 0.5], ["Sr", "2h", 0.5, 0.5, 0.2523], ["As", "2g", 0, 0, 0.2956], ["O", "1d", 0.5, 0.5, 0.5], ["S", "1c", 0.5, 0.5, 0]], "relaxed_in": "r²SCAN+rVV10", "starting_structure": "a calculated one from the Alexandria database"}, "ground_state": {"method": "r²SCAN+rVV10", "program": "dft", "energy_above_hull_meV_per_atom": 66, "magnetic_order": "none"}, "notes_on_the_results": {"notes": ["Without the coupling, the valence edge at Γ has three levels within 342 meV. With it, the second pair of levels there lies 132 meV lower than the first, and the third 462 meV lower. The closest fit to one threefold level has a split-off energy of 237 meV. That doesn't count as a value, since levels so far apart may be unrelated, and fit by chance.", "Without the coupling, the conduction edge isn't a threefold level that lies clear of the other bands, so it gets no split-off energy."]}, "run_times": {"this_property": ["r²SCAN single point, 2 runs (9 atoms): 7 s (36 k-points) and 11 s (144 k-points) on 4 vCPUs (AMD EPYC).", "r²SCAN single point with band energies, 2 runs (9 atoms, 36 k-points): 5 s (bands at 3 k-points) and 14 s (bands at 45 k-points) on 4 vCPUs (AMD EPYC).", "r²SCAN+SOC single point with band energies (9 atoms, 36 k-points, with a search for the band edges over many further k-points): 11 s on 16 vCPUs (AMD EPYC).", "Together these used 5.4 vCPU-minutes."]}}